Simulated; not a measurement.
{"formula": "SrNi2Al3", "space_group": "Cmcm", "property": "relaxed structure and formation energy", "method": {"name": "r²SCAN", "program": "dft", "known_error": "On alloys and other crystals with few anions or none in our tests, it missed measured formation enthalpies by 0.05 eV per atom and volumes by 1.5% on average. Its competing phases and elements may have used one too. Put on one zero, their energies agreed within 0.13 meV per atom in nine of ten, but about one magnetic run in fifty ended in another state."}, "notes": ["A learned potential took the relaxation's first steps, and DFT finished it. No distortion of lower symmetry was looked for, except any that an order of spins or orbitals brings, so the crystal may be unstable against one.", "The hull is built from a list of measured and predicted phases of these elements, in the same method. Most of those were relaxed by a learned potential and then loosely by DFT, which in a few left the potential's cell as it was.", "In our tests the cohesive energies of 22 transition metals missed by 0.4 eV per atom on average, and a compound carries its elements' errors in proportion.", "The states at the Fermi level are averaged over about 0.1 eV.", "A label such as Al1 counts that element's sites, in the structure's order.", "Our list of phases has no other structure of this formula, so none was compared."], "structure": {"cell": {"a": 10.435, "b": 7.737, "c": 5.135}, "sites": [["Sr", "4c", 0, 0.1517, 0.25], ["Ni", "8e", 0.3053, 0, 0], ["Al", "4c", 0, 0.5662, 0.25], ["Al", "8g", 0.2035, 0.7753, 0.25]], "relaxed_in": "r²SCAN", "before_relaxation": {"source": "a calculated one from the Alexandria database", "space_group": "Cmcm", "cell": {"a": 10.472, "b": 7.807, "c": 5.171}, "sites": [["Sr", "4c", 0, 0.1525, 0.25], ["Ni", "8e", 0.3043, 0, 0], ["Al", "4c", 0, 0.5657, 0.25], ["Al", "8g", 0.2019, 0.7761, 0.25]]}}, "values": {"formation_energy_eV_per_atom": -0.523, "energy_above_hull_meV_per_atom": 15, "cohesive_energy_eV_per_atom": 4.17, "band_gap_eV": 0.0, "states_at_fermi_level_per_eV_per_atom": 0.44, "unenhanced_sommerfeld_coefficient_mJ_per_K2_per_mol_of_atoms": 1.03, "density_g_per_cm3": 4.58, "volume_Å3_per_atom": 17.27, "magnetic_order": "none", "dimensions_of_bonding": 3, "is_polar": false, "nearest_neighbours_Å": {"Ni–Al": 2.41, "Sr–Al": 3.21}, "neighbours": {"Sr": "11 Al at 3.21 to 3.60 Å, 2 Sr at 3.48 Å and 8 Ni (4 at 3.61 and 4 at 3.63 Å)", "Ni": "6 Al (2 at 2.41, 2 at 2.46 and 2 at 2.49 Å), 2 Ni at 2.57 Å and 4 Sr (2 at 3.61 and 2 at 3.63 Å)", "Al1": "4 Ni at 2.46 Å, 4 Al (2 at 2.67 and 2 at 2.76 Å) and 3 Sr (1 at 3.21 and 2 at 3.37 Å)", "Al2": "4 Ni (2 at 2.41 and 2 at 2.49 Å), 3 Al (1 at 2.67 and 2 at 2.77 Å) and 4 Sr (1 at 3.24, 2 at 3.38 and 1 at 3.60 Å)"}, "lowest_mixture_of_other_formulas": [{"formula": "NiAl", "space_group": "Pm-3m", "share_of_atoms": 0.542, "formation_energy_eV_per_atom": -0.676, "structure_is_from": "the Materials Project"}, {"formula": "Sr8Al7", "space_group": "P2_13", "share_of_atoms": 0.312, "formation_energy_eV_per_atom": -0.244, "structure_is_from": "the Materials Project"}, {"formula": "Ni3Al4", "space_group": "Ia-3d", "share_of_atoms": 0.146, "formation_energy_eV_per_atom": -0.654, "structure_is_from": "the Materials Project"}], "energy_above_that_mixture_meV_per_atom": 15}, "notes_on_the_results": {"notes": ["The formation energy is relative to fcc Sr (ferromagnetic in r²SCAN, unlike the real metal; the moments lower it by about 8 meV per atom), ferromagnetic fcc Ni and fcc Al.", "The relaxed crystal is itself among the listed phases, one from Alexandria.", "No lower state came from starting with parallel or opposed spins."]}, "run_times": {"relaxation_and_ground_state": ["The learned potential PET-OMat, first guess at the structure, which DFT may not use (12 atoms): 11 s on 4 vCPUs (AMD EPYC).", "r²SCAN single point, 7 runs (12 atoms): from 14 s (54 k-points, spin-polarised) to 35 s (180 k-points, spin-polarised, light settings) on 4 vCPUs (AMD EPYC), summing to 2.5 min.", "r²SCAN single point, 4 runs: from 9 s (12 atoms, 480 k-points) to 13 s (24 atoms, 90 k-points, spin-polarised, light settings) on 16 vCPUs (AMD EPYC), summing to 44 s.", "r²SCAN relaxation (12 atoms, 192 k-points, 6 steps): 10 s on 16 vCPUs (AMD EPYC).", "r²SCAN single point with band energies (12 atoms, 200 k-points, bands at 185 k-points): 14 s on 16 vCPUs (AMD EPYC).", "Together these used 29 vCPU-minutes."]}}